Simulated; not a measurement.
{"formula": "UCo2", "space_group": "Fd-3m", "property": "magnetic ground state among collinear orders", "method": {"name": "r²SCAN", "program": "dft", "known_error": "On compounds of Ce, Yb and the actinides in our tests, it told rightly whether a magnet has a net moment or is an antiferromagnet in 29 of 41, and gave moments to 30 of 43 that have no magnetic order."}, "notes": ["The moments are spins alone, and a site's is that within a sphere whose radius is about 0.4 of its atom's shortest bond.", "The values with spin–orbit coupling rest on a further run, with no atom moved and the spins started along c. All the others leave it out.", "The polarisation is averaged over about 0.1 eV.", "Moments that are too large can reverse the polarisation's sign, as they do in iron.", "r²SCAN puts the magnetic metals Cr, Fe and Co too low in energy beside many of their compounds, so one that has been made can seem unstable, most of all where that element is among its competing phases.", "A partly filled 5f shell has several states in r²SCAN, and a calculation can end in one that is up to 0.1 eV per atom above the lowest, with another gap and another ranking of the magnetic orders. In our tests, r²SCAN's volumes for metals with moments on uranium ran from 4% too small to 7% too large.", "The moments on uranium are the spins alone, without the orbital moment, which opposes the spin and is usually as large or larger. The real moments on uranium, and their order, may be quite different, and in many such metals they vanish.", "The fillings of the 5f orbitals in these states weren't compared, so some of the difference between them may not be a coupling of the spins.", "In our tests r²SCAN made most magnetic metals' net moments too large, a few by over half. A weak moment can be several times too large, and even a large one may not be real.", "DFT can miss strong correlation in the 5f bands of uranium, so the real states at the Fermi level may be quite different."], "caution": "Some of these results are doubtful; see the notes after them.", "values": {"magnetic_order": "ferrimagnetic", "kind_of_order_is_decided_in_this_method": true, "net_moment_μB_per_formula_unit": 0.81, "magnetisation_T": 0.23, "site_moments_μB": {"U": 1.37, "Co": -0.44}, "spin_polarisation_at_fermi_level_percent": 20, "with_spin_orbit": {"sizes_of_spin_moments_μB": {"U": 1.18, "Co": 0.35}, "net_spin_moment_μB_per_formula_unit": 0.75}, "without_it_on_the_same_k_points": {"sizes_of_spin_moments_μB": {"U": 1.29, "Co": 0.39}, "net_spin_moment_μB_per_formula_unit": 0.81}, "list_of_orders": [{"order": "parallel spins on U with Co opposed", "energy_meV_per_magnetic_atom": 0}, {"order": "spins opposed in 2/3 of the Co–U pairs at 2.85 Å and 3/4 of the U–U pairs at 2.98 Å (0.4 μB on only 3/4 of the Co)", "energy_meV_per_magnetic_atom": 73}, {"order": "spins opposed in half of the U–U pairs at 2.98 Å (1.0 μB on U and no moment on Co)", "energy_meV_per_magnetic_atom": 77}]}, "structure": {"origin_choice": 2, "cell": {"a": 6.883}, "sites": [["U", "8a", 0.125, 0.125, 0.125], ["Co", "16d", 0.5, 0.5, 0.5]], "relaxed_in": "r²SCAN", "starting_structure": "a measured one from the Crystallography Open Database"}, "measured": ["Measurements find no magnetic order (quoted by Zaremba et al., Inorganic Chemistry, 2026)."], "ground_state": {"method": "r²SCAN", "program": "dft", "energy_above_hull_meV_per_atom": 10}, "notes_on_the_results": {"notes": ["By their coarse meshes of k-points, the list's energies can be several meV off.", "Learned potentials relaxed some other structures of this formula and put them higher, and DFT didn't calculate them, so one may still be lower.", "This is the lowest state found from 11 collinear starts. The list's distances and energies, per U, are from rougher runs with fewer k-points, on the structure relaxed from parallel spins. With the two compared states relaxed and with the full k-points, the best other state whose large spins aren't parallel lies 70 meV per U higher. The list leaves out the state without moments, which lies at +173."]}}